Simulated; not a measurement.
{"material": "amorphous Zr₃₆Hf₂₆La₂₆Mg₁₂ oxide", "nominal_atomic_percent": {"Hf": 9.45, "La": 9.45, "Mg": 4.36, "O": 63.64, "Zr": 13.09}, "how_its_cells_were_made": "The learned potential PET-MAD-S 1.6 cooled 6 melts of about 100 atoms (starting temperature 4100 to 4500 K) at 90 to 300 K/ps, with its pressure corrected to DFT's, to 45% of their starting temperature, and then to 300 K in a few ps. VASP, in r²SCAN+rVV10 without spin, then relaxed each glass's atoms and volume at 0 K. Springs kept the hot anions from pairing. So fast a quench leaves more disorder than a real glass has, and the composition may really crystallise or unmix.", "cell": "Number 4 of 6. One cell's values scatter about the glass's.", "atoms_in_the_cell": {"Hf": 10, "La": 10, "Mg": 4, "O": 65, "Zr": 13}, "structure": {"method": "A learned potential's quench, last relaxed in r²SCAN+rVV10 by our DFT code.", "cubic_cell_side_angstrom": 11.151, "positions_angstrom": {"Hf": [[2.56, 6.9, 6.94], [10.99, 3.3, 4.85], [9.8, 9.36, 4.77], [7.97, 4.32, 5.63], [0.15, 0.94, 2.68], [3.13, 1.19, 9.54], [7.09, 6.55, 0.36], [1.97, 6.35, 3.87], [5.99, 9.4, 10.19], [7.38, 10.25, 6.81]], "La": [[5.94, 6.85, 7.57], [10.5, 0.76, 7.06], [2.98, 3.68, 6.45], [3.71, 0.45, 1.45], [9.47, 8.6, 9.71], [8.46, 3.38, 1.55], [1.17, 4.39, 1.39], [4.08, 4.63, 10.19], [10.24, 6.71, 6.8], [5.1, 4.61, 3.42]], "Mg": [[4.15, 8.94, 4.29], [1.11, 6.7, 9.95], [3.94, 9.9, 7.17], [1.71, 10.84, 4.76]], "O": [[6.97, 3.51, 7.13], [8.13, 5.66, 7.42], [6.56, 8.64, 5.82], [10.43, 6.63, 9.13], [0.75, 2.06, 1.15], [1.12, 7.2, 5.47], [4.8, 2.52, 5.83], [5.41, 5.55, 1.0], [1.18, 5.29, 7.39], [3.48, 10.76, 5.4], [10.55, 8.81, 2.88], [0.78, 8.52, 10.87], [10.1, 4.97, 1.84], [7.25, 7.68, 9.79], [4.6, 11.0, 10.38], [1.12, 1.99, 9.21], [0.71, 6.82, 2.13], [5.18, 7.4, 3.33], [3.04, 6.72, 10.88], [7.35, 3.32, 3.9], [1.67, 10.71, 2.75], [3.14, 9.13, 0.81], [5.75, 8.2, 0.66], [3.89, 8.16, 6.21], [3.17, 5.51, 2.33], [7.87, 9.28, 3.36], [6.59, 5.74, 5.13], [6.65, 0.7, 5.28], [8.86, 10.95, 5.61], [10.04, 11.1, 9.29], [10.02, 2.53, 3.18], [9.76, 11.09, 3.47], [9.34, 1.84, 11.01], [7.8, 0.96, 2.26], [4.08, 2.53, 8.36], [2.68, 8.14, 3.1], [0.24, 10.09, 5.69], [1.86, 7.9, 8.49], [3.85, 5.57, 7.81], [4.84, 10.52, 3.15], [0.93, 1.49, 4.47], [9.18, 7.34, 4.49], [4.3, 2.2, 3.1], [9.85, 4.91, 5.3], [5.49, 11.06, 7.4], [9.13, 8.87, 6.95], [9.24, 2.44, 5.68], [2.64, 10.65, 8.41], [4.57, 8.65, 8.97], [6.09, 5.35, 9.4], [8.89, 7.94, 0.87], [7.98, 0.98, 7.71], [8.16, 4.91, 10.93], [3.45, 2.43, 11.09], [1.13, 4.46, 3.89], [9.64, 3.43, 8.63], [0.67, 2.83, 6.71], [10.62, 10.72, 1.05], [3.39, 5.55, 5.1], [1.89, 11.11, 10.82], [7.41, 9.99, 8.84], [6.82, 2.41, 9.54], [1.29, 4.7, 10.21], [7.59, 10.51, 0.06], [7.65, 6.26, 2.43]], "Zr": [[8.28, 1.32, 4.22], [9.71, 6.87, 2.45], [6.99, 7.54, 4.11], [7.8, 4.29, 8.99], [8.65, 10.24, 1.81], [8.1, 0.8, 9.75], [1.14, 8.91, 1.7], [0.37, 3.89, 8.61], [4.81, 0.86, 4.5], [4.03, 7.31, 1.44], [0.07, 0.92, 10.69], [2.65, 9.21, 9.9], [5.91, 1.87, 7.5]]}}, "density": {"method": "The volume that VASP's r²SCAN+rVV10 gave after the learned potential's quench.", "known_error": "It was 4% from the measured density (root mean square) in 45 oxide glasses and dense films.", "g_per_cm3": 6.58}, "thermal_conductivity": {"method": "Calculated by the harmonic theory of Allen and Feldman, in r²SCAN+rVV10 without spin, by our plane-wave PAW DFT code. That relaxed the cell's atoms again at its volume, to 0.003 eV/Å, and found its force constants by perturbation theory, at 500 eV and Γ. They were interpolated to 4×4×4 wavevectors, with the long-ranged forces of the Born charges. A mode's diffusivity sums its couplings to the others by the heat flux, and we gave that sum's delta function a Gaussian's standard deviation of 1 meV, which is four spacings of the lower half of the modes. The modes have Bose–Einstein statistics, and the structure is frozen at every temperature. Anharmonicity, the long free paths of sound waves, any electrons' heat and a film's interfaces are left out.", "known_error": "It usually reads low, and it failed its check on films. For about 55 bulk oxide glasses at room temperature, it gave a median 0.8 of the measured value, and 0.65 to 1.1 for eight in ten. About a quarter of those were measured as diffusivities, which we multiplied by our own heat capacities. For 19 oxide and nitride films the median was 0.8 too, but that range was 0.5 to 1.6, and it predicted the changes between one laboratory's films no better than assuming none. In–Zn and In–Ga–Zn oxides read 0.45 to 0.75, and no oxide of Hf or Zr could be checked. Other temperatures are nearly unchecked, and the cold values can be much lower still, as Si₃N₄'s was at 100 K.", "cautions": ["Some of these results are doubtful; see the notes after them."], "at_300_k_w_per_m_k": 0.81, "along_x_y_and_z_at_300_k_w_per_m_k": [0.805, 0.786, 0.839], "by_temperature_w_per_m_k": {"100 K": 0.399, "150 K": 0.557, "200 K": 0.673, "250 K": 0.754, "300 K": 0.81, "400 K": 0.878, "500 K": 0.914, "600 K": 0.936}, "notes_on_the_results": {"cautions": ["In this cell, some interpolated modes away from Γ are imaginary, and are left out."]}}, "dielectric_response": {"method": "Perturbation theory in r²SCAN+rVV10 by our DFT code, on a shifted 2×2×2 mesh, with the ions' part from the harmonic modes at Γ. One soft mode can dominate that part in a cell.", "known_error": "These weren't themselves checked against measurements. In 356 oxide cells both constants were a median 2% above those of a method in VASP, whose static constant erred by about 25% against measured oxides. That one was 1.6 to 1.8 times too high for five of nine films with much La or Zr, and only 0.4 to 0.6 of the four highest measured constants, those of Nb₂O₅, SrTa₂O₆, LaLuO₃ and a bismuth borate.", "electronic_dielectric_constant": 4.28, "static_dielectric_constant": 48.3, "mean_born_charges_e": {"Hf": 4.83, "La": 4.24, "Mg": 2.14, "O": -2.52, "Zr": 4.95}}, "notes_on_the_results": {"remarks": ["1 of the 6 melts showed Bragg peaks at first, and ended amorphous only when cooled again, faster."]}, "run_times": ["r²SCAN+rVV10 relaxation, perturbation theory with a field and Allen–Feldman sums in our DFT code (102 atoms): 814 s on 16 vCPUs (AMD EPYC)."]}